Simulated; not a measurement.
{"title": "Later ligand exchange, on amorphous SiO₂ with 4.1 OH per nm²: first Ti(OtBu)₄ binds at O–H and loses OtBu as tBuOH; and in this step the grafted group loses OtBu as tBuOH to another O–H", "sort": "later ligand exchange", "process": "Steps of this sort occur in a precursor's half-cycle of atomic layer deposition. These molecules and this surface are one of many combinations that were calculated for comparison, and need not be a working process.", "equation": "O–H* + O–Ti(OtBu)₃* → (O)₂Ti(OtBu)₂* + tBuOH", "notation": "A star marks what is bound to the surface. The atoms before a grafted atom count the surface's hydrogens that its ligands have taken, and it may be bonded to more. OtBu is tert-butoxo.", "surface": "amorphous SiO₂ with 4.1 OH per nm², carrying the product of O–H* + Ti(OtBu)₄ → O–Ti(OtBu)₃* + tBuOH. Its Ti atom is bonded to one O of the face's own", "molecules": ["Ti(OtBu)₄, tetrakis(tert-butoxo)titanium", "tBuOH, tert-butanol"], "series": [{"series": "on several surfaces: first Ti(OtBu)₄ binds at X–H and loses OtBu as tBuOH; and in this step the grafted group loses OtBu as tBuOH to another X–H", "what_changes": "the surface", "here": "amorphous SiO₂ with 4.1 OH per nm²"}, {"series": "on amorphous SiO₂ with 4.1 OH per nm²: first M(OtBu)₄ binds at O–H and loses OtBu as tBuOH; and in this step the grafted group loses OtBu as tBuOH to another O–H", "what_changes": "the central atom M", "here": "Ti"}, {"series": "on amorphous SiO₂ with 4.1 OH per nm²: first TiL₄ binds at O–H and loses L as HL; and in this step the grafted group loses L as HL to another O–H", "what_changes": "the ligand L", "here": "OtBu"}], "method": {"slab": "The slab was cut from a glass that the learned potential PET-MAD-S 1.6 quenched from the melt, and that r²SCAN+rVV10 relaxed to zero stress. Its lower part is held, and the cut bonds there are capped with H or OH. That potential chose which silanols to condense, and annealed the top, and r²SCAN+rVV10 then chose among several forms. This is one patch of 1.5 nm² of one glass, whose sites differ from each other and from other patches'. It has strained small rings, and hollows about 5 Å deep. The first exchange was kept to silanols with another Si's within 3.2 Å, so that a second is in reach. For this record DFT relaxed all but the 34 held atoms of the slab's 143 (TiSi₂₉C₁₂H₃₈O₆₃), in a periodic cell of 12.05 by 12.04 Å at 91° (1.45 nm²) that is 27.5 Å high. Any DFT that went into making the slab beforehand, as for its lattice constants, was done in our DFT code, another plane-wave PAW code.", "dft": "Plane-wave PAW DFT in VASP 6.6.1, with a cutoff of 500 eV, the Γ point alone, Gaussian smearing of 0.01 eV and a dipole correction. Each gas is one molecule in a box, at the same cutoff. The PAW datasets are VASP's C_GW_new, H_GW, O_GW_new, Si and Ti_sv_GW, whose projectors are applied in real space on slabs. Structures were converged on r²SCAN+rVV10's own forces, to 0.03 eV/Å unless a doubt says otherwise, by our optimiser, in which a learned potential only chooses the next point. Each energy is then a single point from a fresh start, with its total moment held at a whole number. Where a closed shell on a slab had orbitals that polarise easily, or a narrow gap, a start with opposed moments was tried too, and a triplet if that won, if the gap was narrow or, in r²SCAN+rVV10, if one atom had filled and empty levels close together. A molecule with a small gap was tried at other total moments. Other methods began from r²SCAN+rVV10's moments, and on a slab kept an open shell's total. The lowest state is given, and that search can miss a lower one. The values in HSE06-D3(BJ), rev-vdW-DF2 and RPBE are such single points on r²SCAN+rVV10's structures, and not those methods' own minima or saddles. RPBE has no dispersion term, so can put a state that dispersion binds, as it does a large adsorbed molecule, far too high. Short launches in RPBE start each run, seed its spins, and print the charges of r²SCAN+rVV10's orbitals, which they then hold still. Their energies and forces, of which VASP can warn, aren't used.", "search": "Paths were searched with the potential PET-MAD (PET-MAD-S 1.6, learned from r²SCAN without spin), with D3(BJ) added. From 15 choices of reacting atoms it relaxed 224 poses with the bonds half made, tried to climb from 32 of them to saddles, and drove the bonds from 20 other starts, and found 42 paths, repeats included. The choices were of these sorts: at an OH bonded to one Si, with that group's own hydrogen; at an OH bonded to one Si, with the proton of a neighbour, an OH bonded to one Si. A second learned potential made 191 further searches for saddles. 5 of the lowest paths were then tried in DFT. The record gives one that runs downhill from the gas if there is one, and otherwise the lowest, preferring those without side reactions. Each saddle has a negative curvature in DFT, and was followed down on both sides. A lower path, or another reaction altogether, may exist.", "clusters": "A value “on a cluster” is the slab's in HSE06-D3(BJ), plus the named method's less HSE06-D3(BJ)'s on C4H20O6Si2Ti, which is cut from each structure around the reacting atoms, with H on its 9 cut bonds. A gas is its own cluster. Those runs are PySCF's, all-electron and scalar-relativistic (X2C), with density fitting and no counterpoise correction. The functionals are in x2c-TZVPPall with added diffuse functions, and the VV10 and rVV10 terms are evaluated on densities that were converged without them. Whatever the cluster leaves out, such as most of a molecule's binding by dispersion, stays the hybrid's. As a test of the cut, the change from r²SCAN+rVV10 to HSE06-D3(BJ) in the barrier differs by 0.06 eV between cluster and slab, or 17% of that value. In six other cases, ωB97M-V's values on a cluster lay a mean 0.07 eV (6%) from its values on the whole slab in our DFT code, mostly binding more, and 0.19 eV (25%) for one adsorption.", "zero_point_terms": "They are harmonic, from the vibrations of 12 atoms at and around the reacting bonds, with all the others held. Each is for r²SCAN+rVV10's own states, and needn't suit a method whose value is between others. None is given for a value whose free molecule isn't wholly among those atoms. DFT's are from central differences of 0.03 Å, which soften the turning of an X–H, so that a free H₂'s or HF's reads up to about 200i cm⁻¹. "}, "known_errors": ["This sort of step missed our check against measurements. Against 4 measured apparent activation energies, of silanes with silica's OH and of water with Al–CH₃, with zero-point terms added, r²SCAN+rVV10 was off by 0.27 eV on average (31% of their mean size), and too low in 2. On the same structures the error was 0.26 eV (30%) in HSE06-D3(BJ), 0.28 eV (33%) in rev-vdW-DF2, 0.48 eV (56%) in RPBE. Of 5 differences over 0.3 eV between those cases, r²SCAN+rVV10 had the right sign in 3, and was off by 0.45 eV (55%) on average. One reference was measured in supercritical CO₂, and one is our slope through two measured rates. No barrier of a metal precursor, or on a nitride, was checked. As a rough test of energies, one molecule's ligand exchanges in r²SCAN+rVV10 released this share of a whole cycle's measured heat, which includes the film's condensation: 72% for Al₂O₃. These checks, and any counts of repeated searches, are from calculations in our DFT code, another code. On our DFT code's structures for 81 cases, VASP's barriers and energies differed from that code's by a mean 0.016 eV in r²SCAN+rVV10 (1.4% of their mean size), by 0.009 eV or less in HSE06-D3(BJ) and RPBE (under 1%), and by 0.031 eV in rev-vdW-DF2 (3%). In the 38 quickest of 64 cases that were repeated whole, r²SCAN+rVV10's values differed by a median 0.013 eV (1%). But three of those searches ended with another path or site, and had values up to fourfold, or 1.5 eV, apart.", "In 97 random steps of this kind, searched with one potential, a second search with twice the tries found a path more than 0.1 eV lower, or one with no barrier, in 16, where barriers averaged 0.9 eV. Three slower ones hadn't ended, and neither search can find a mechanism that wasn't among its routes.", "In our DFT code, a finer k-mesh moved barriers and reaction energies by under 0.01 eV on average (under 1%), and by 0.17 eV at most.", "Energies are electronic ones, extrapolated to no smearing, with no zero-point, thermal or entropy terms and no spin–orbit coupling. They hold for this slab and coverage, and the slab's size wasn't varied for this case."], "reacting_bonds": {"site_and_mechanism": "at an OH bonded to one Si, with the proton of a neighbour, an OH bonded to one Si", "bonds_to_form": ["H99–O106", "Ti101–O96"], "bonds_to_break": ["O98–H99"], "pairs_that_the_search_drew_together": ["H97–O98"], "bonds_free_to_break_or_stay": ["Ti101–O106", "O96–H97"]}, "outcome": "One saddle was found on the path. The path's largest rise is from the surface before the step to the products apart.", "values": [{"quantity": "barrier", "definition": "The energy of the saddle less that of the surface before the step. The path itself starts 0.20 eV above the latter, and no barrier between those two was calculated.", "eV": {"r²SCAN+rVV10": 0.35, "HSE06-D3(BJ)": 0.57, "rev-vdW-DF2": 0.45, "RPBE": 0.9, "ωB97M-V on a cluster": 0.61}, "agreement": "The slab's 3 methods with dispersion span 0.22 eV, or 63% of r²SCAN+rVV10's value.", "zero_point_term_to_add_eV": {"r²SCAN+rVV10": -0.13}}, {"quantity": "reverse barrier", "definition": "The energy of the saddle less that of the path's end.", "eV": {"r²SCAN+rVV10": 0.18, "HSE06-D3(BJ)": 0.21, "rev-vdW-DF2": 0.14, "RPBE": 0.12, "ωB97M-V on a cluster": 0.3}, "agreement": "The slab's 3 methods with dispersion span 0.07 eV, or 39% of r²SCAN+rVV10's value.", "zero_point_term_to_add_eV": {"r²SCAN+rVV10": -0.15}}, {"quantity": "largest rise", "definition": "Each method's own largest rise from one state to a later one, between the reactants and the products, among the states that it calculated. In r²SCAN+rVV10 it's from the surface before the step to the products apart.", "eV": {"r²SCAN+rVV10": 1.02, "HSE06-D3(BJ)": 1.13, "rev-vdW-DF2": 1.05, "RPBE": 0.9, "ωB97M-V on a cluster": 1.1}, "agreement": "The slab's 3 methods with dispersion span 0.11 eV, or 11% of r²SCAN+rVV10's value."}, {"quantity": "reaction energy", "definition": "The energy of the products apart less that of the surface before the step. It's negative where the step releases energy. The surface after was relaxed from this path's end, and may not be in its lowest form.", "eV": {"r²SCAN+rVV10": 1.02, "HSE06-D3(BJ)": 1.13, "rev-vdW-DF2": 1.05, "RPBE": 0.28, "ωB97M-V on a cluster": 1.1}, "agreement": "The slab's 3 methods with dispersion agree on the sign, and span 0.11 eV, or 11% of r²SCAN+rVV10's value. RPBE, without dispersion, has the same sign as r²SCAN+rVV10."}, {"quantity": "reaction energy before anything leaves", "definition": "The energy of the path's end less that of the surface before the step.", "eV": {"r²SCAN+rVV10": 0.16, "HSE06-D3(BJ)": 0.36, "rev-vdW-DF2": 0.31, "RPBE": 0.77, "ωB97M-V on a cluster": 0.3}, "agreement": "The slab's 3 methods with dispersion agree on the sign, and span 0.20 eV, or 125% of r²SCAN+rVV10's value. RPBE, without dispersion, has the same sign as r²SCAN+rVV10.", "zero_point_term_to_add_eV": {"r²SCAN+rVV10": 0.02}}, {"quantity": "desorption energy of what leaves", "definition": "The energy of the products apart less that of the path's end. It includes the surface's relaxation afterwards, and no barrier to it was searched for.", "eV": {"r²SCAN+rVV10": 0.86, "HSE06-D3(BJ)": 0.77, "rev-vdW-DF2": 0.74, "RPBE": -0.49, "ωB97M-V on a cluster": 0.8}, "agreement": "The slab's 3 methods with dispersion agree on the sign, and span 0.12 eV, or 14% of r²SCAN+rVV10's value. RPBE, without dispersion, has the opposite sign to r²SCAN+rVV10."}], "rate_constants": {"about": "log₁₀ of rates in s⁻¹ over one saddle at one site, by harmonic transition-state theory. Each takes its method's energies, and r²SCAN+rVV10's quantum vibrations of the atoms that the zero-point terms cover, with those under 50 cm⁻¹ raised to that. The spread is that of the methods with dispersion. It isn't the whole error, since tunnelling, other paths, anharmonic motion and the other atoms' entropy are left out. None is given where a barrier is too low for the theory, or from a molecule that the method binds by under 3kT. They haven't been checked against measurements, and aren't rates of growth or etching.", "tables": [{"of": "From the surface before the step over the saddle. The products lie above this saddle, so the whole step can be far slower.", "rates": [{"celsius": 100, "log10_per_second": {"r²SCAN+rVV10": 9.5, "HSE06-D3(BJ)": 6.4, "rev-vdW-DF2": 8.1, "RPBE": 2.1, "ωB97M-V on a cluster": 5.9}, "spread_in_decades": 3.6}, {"celsius": 200, "log10_per_second": {"r²SCAN+rVV10": 10.1, "HSE06-D3(BJ)": 7.6, "rev-vdW-DF2": 8.9, "RPBE": 4.2, "ωB97M-V on a cluster": 7.3}, "spread_in_decades": 2.8}, {"celsius": 300, "log10_per_second": {"r²SCAN+rVV10": 10.4, "HSE06-D3(BJ)": 8.4, "rev-vdW-DF2": 9.5, "RPBE": 5.6, "ωB97M-V on a cluster": 8.1}, "spread_in_decades": 2.3}, {"celsius": 400, "log10_per_second": {"r²SCAN+rVV10": 10.7, "HSE06-D3(BJ)": 9.0, "rev-vdW-DF2": 9.9, "RPBE": 6.6, "ωB97M-V on a cluster": 8.7}, "spread_in_decades": 2.0}]}, {"of": "Backwards from the path's end over the saddle. The molecule can desorb instead, so this doesn't rank gases by how readily they react.", "rates": [{"celsius": 100, "log10_per_second": {"r²SCAN+rVV10": null, "HSE06-D3(BJ)": 11.8, "rev-vdW-DF2": null, "RPBE": null, "ωB97M-V on a cluster": 10.6}}, {"celsius": 200, "log10_per_second": {"r²SCAN+rVV10": null, "HSE06-D3(BJ)": 12.0, "rev-vdW-DF2": null, "RPBE": null, "ωB97M-V on a cluster": 11.1}}, {"celsius": 300, "log10_per_second": {"r²SCAN+rVV10": null, "HSE06-D3(BJ)": 12.2, "rev-vdW-DF2": null, "RPBE": null, "ωB97M-V on a cluster": 11.4}}, {"celsius": 400, "log10_per_second": {"r²SCAN+rVV10": null, "HSE06-D3(BJ)": null, "rev-vdW-DF2": null, "RPBE": null, "ωB97M-V on a cluster": 11.6}}]}]}, "notes": ["A separate search over sites and conformers found no product of this equation alone that lies more than 0.05 eV below this path's.", "HSE06-D3(BJ)'s exact exchange is on VASP's coarser grid (PRECFOCK = Fast). "], "states": {"about": "All of these are r²SCAN+rVV10's, unless a key names another method. An atom's number is its place in the cell, and a bonded neighbour is any atom within about 1.3 times the sum of the covalent radii, which at a saddle can be a mere contact. Energies count from the surface before the step, with any arriving gas far away. An imaginary wavenumber is from DFT's curvature along a direction that the optimiser's model gave, so its size is roughly a lower limit. Stiff vibrations are the harmonic ones above 1300 cm⁻¹, of the atoms around the reacting bonds alone. A slab's gap and edges are those of the whole thin slab at its k-points, surface states and underside included, so they aren't the material's own. Where a molecule has no bound empty level, its LUMO is a state of its box. The dipole is the whole cell's, and is positive where its positive end is on top. Bader's charges are from VASP's smooth valence density, in basins that critic2 found, and in tests lay up to 0.23 e from those of our DFT code (about 6% of Si's, and 10% of H's). ", "in_order": [{"state": "the surface before the step", "is": "a minimum", "energy_eV": 0.0, "lengths_Å": {"H99–O106": 4.04, "Ti101–O96": 4.12, "O98–H99": 0.98, "H97–O98": 3.0, "Ti101–O106": 1.84, "O96–H97": 0.98}, "stiff_vibrations_per_cm": [3370, 3514], "bonded_neighbours_Å": {"O96": "H97 0.98, Si72 1.63", "H97": "O96 0.98", "O98": "H99 0.98, Si74 1.60", "H99": "O98 0.98", "Ti101": "O120 1.76, O134 1.77, O106 1.84, O100 1.88", "O106": "C103 1.45, Ti101 1.84"}, "bader_charges_e": {"O96": -1.5, "H97": 0.7, "O98": -1.52, "H99": 0.71, "Ti101": 2.24, "O106": -1.15}, "gap_eV": {"r²SCAN+rVV10": 4.57, "HSE06-D3(BJ)": 5.83}, "band_edges_from_the_vacuum_eV": {"r²SCAN+rVV10": {"highest_filled": -6.62, "lowest_empty": -2.05}, "HSE06-D3(BJ)": {"highest_filled": -7.4, "lowest_empty": -1.57}}, "dipole_e_Å": 0.13}, {"state": "the path's start", "is": "a minimum", "energy_eV": 0.2, "lengths_Å": {"H99–O106": 1.68, "Ti101–O96": 3.39, "O98–H99": 1.0, "H97–O98": 1.74, "Ti101–O106": 1.86, "O96–H97": 0.97}}, {"state": "the saddle", "is": "a saddle", "energy_eV": 0.35, "lengths_Å": {"H99–O106": 1.11, "Ti101–O96": 2.24, "O98–H99": 1.29, "H97–O98": 1.31, "Ti101–O106": 2.01, "O96–H97": 1.12}, "angles_deg": {"O98–H99–O106": 168, "Ti101–O106–H99": 115, "O106–Ti101–O96": 80, "H97–O96–Ti101": 108}, "imaginary_wavenumber_per_cm": 241, "stiff_vibrations_per_cm": [1461, 1686, 1822], "bonded_neighbours_Å": {"O96": "H97 1.12, Si72 1.64, Ti101 2.24", "H97": "O96 1.12", "O98": "Si74 1.60", "H99": "O106 1.11", "Ti101": "O134 1.76, O120 1.83, O100 1.84, O106 2.01, O96 2.24", "O106": "H99 1.11, C103 1.47, Ti101 2.01"}, "bader_charges_e": {"O96": -1.5, "H97": 0.67, "O98": -1.48, "H99": 0.66, "Ti101": 2.29, "O106": -1.22}, "gap_eV": {"r²SCAN+rVV10": 3.9, "HSE06-D3(BJ)": 5.18}, "dipole_e_Å": 0.28}, {"state": "the path's end", "is": "a minimum", "energy_eV": 0.16, "lengths_Å": {"H99–O106": 1.0, "Ti101–O96": 2.02, "O98–H99": 1.56, "H97–O98": 1.0, "Ti101–O106": 2.11, "O96–H97": 1.62}, "stiff_vibrations_per_cm": [1538, 2969, 3139], "bonded_neighbours_Å": {"O96": "Si72 1.62, Ti101 2.02", "H97": "O98 1.00", "O98": "H97 1.00, Si74 1.62", "H99": "O106 1.00", "Ti101": "O134 1.76, O100 1.84, O120 1.85, O96 2.02, O106 2.11", "O106": "H99 1.00, C103 1.47, Ti101 2.11"}, "bader_charges_e": {"O96": -1.49, "H97": 0.7, "O98": -1.5, "H99": 0.68, "Ti101": 2.31, "O106": -1.25}, "gap_eV": {"r²SCAN+rVV10": 3.78, "HSE06-D3(BJ)": 5.09}, "dipole_e_Å": 0.21}, {"state": "the surface after the step", "is": "a minimum", "lengths_Å": {"Ti101–O96": 1.88, "H97–O98": 0.98, "O96–H97": 1.71}, "stiff_vibrations_per_cm": [3468], "bonded_neighbours_Å": {"O96": "Si72 1.63, Ti101 1.88", "H97": "O98 0.98", "O98": "H97 0.98, Si74 1.60", "Ti101": "O134 1.75, O120 1.81, O100 1.82, O96 1.88"}, "bader_charges_e": {"O96": -1.43, "H97": 0.7, "O98": -1.51, "Ti101": 2.25}, "gap_eV": {"r²SCAN+rVV10": 4.64, "HSE06-D3(BJ)": 5.93}, "band_edges_from_the_vacuum_eV": {"r²SCAN+rVV10": {"highest_filled": -7.07, "lowest_empty": -2.43}, "HSE06-D3(BJ)": {"highest_filled": -7.86, "lowest_empty": -1.92}}, "dipole_e_Å": 0.18}, {"state": "the leaving gas", "is": "a molecule of C₄H₁₀O", "lengths_Å": {"H99–O106": 0.96}, "stiff_vibrations_per_cm": [1325, 3769], "bonded_neighbours_Å": {"H99": "O106 0.96", "O106": "H99 0.96, C103 1.44"}, "bader_charges_e": {"H99": 0.61, "O106": -1.18}, "homo_lumo_gap_eV": {"r²SCAN+rVV10": 6.19, "HSE06-D3(BJ)": 6.81}}]}, "structures": {"about": "Positions in Å of the reacting groups and the atoms that hold them, with the vacuum along +z. The slab is periodic in its plane, so two bonded atoms may be printed a cell apart. The minima and saddles are r²SCAN+rVV10's.", "the path's start": "Si72 8.22 6.50 14.75; Si74 7.45 1.85 14.85; O96 8.31 5.23 15.71; H97 7.67 4.50 15.73; O98 7.42 2.83 16.13; H99 8.28 2.91 16.64; O100 11.25 5.23 15.72; Ti101 11.17 4.13 17.18; C102 8.77 0.99 18.38; C103 9.37 2.35 18.76; C104 8.37 3.21 19.51; C105 10.63 2.13 19.58; O106 9.69 3.06 17.52; H107 7.82 1.10 17.86; H108 9.46 0.44 17.74; H109 8.60 0.41 19.29; H110 8.81 4.17 19.76; H111 7.48 3.39 18.90; H112 8.06 2.72 20.44; H113 11.35 1.52 19.02; H114 10.38 1.59 20.50; H115 11.10 3.07 19.85; O120 12.47 2.90 16.93; O134 11.49 5.17 18.57", "the saddle": "Si72 8.33 6.27 14.75; Si74 7.31 1.95 14.79; O96 8.68 4.91 15.60; H97 7.90 4.12 15.70; O98 7.24 3.02 15.98; H99 8.16 2.90 16.87; O100 11.32 5.38 15.73; Ti101 10.39 4.37 16.95; C102 8.26 0.89 18.39; C103 8.77 2.27 18.77; C104 7.70 3.08 19.50; C105 10.04 2.17 19.59; O106 9.06 2.98 17.52; H107 7.33 0.96 17.82; H108 9.00 0.37 17.78; H109 8.07 0.30 19.29; H110 8.08 4.08 19.73; H111 6.81 3.18 18.88; H112 7.43 2.59 20.44; H113 10.80 1.59 19.05; H114 9.82 1.68 20.54; H115 10.46 3.16 19.80; O120 11.71 3.12 17.10; O134 10.38 5.42 18.36", "the path's end": "Si72 8.36 6.17 14.75; Si74 7.27 1.93 14.76; O96 8.77 4.83 15.57; H97 7.51 3.84 15.79; O98 7.05 2.97 15.99; H99 8.15 2.85 17.10; O100 11.36 5.45 15.77; Ti101 10.28 4.45 16.86; C102 8.33 0.85 18.57; C103 8.78 2.27 18.91; C104 7.71 3.03 19.67; C105 10.10 2.26 19.65; O106 8.98 2.97 17.63; H107 7.38 0.86 18.03; H108 9.08 0.36 17.94; H109 8.20 0.27 19.48; H110 8.05 4.06 19.86; H111 6.78 3.07 19.10; H112 7.51 2.55 20.63; H113 10.85 1.69 19.09; H114 9.96 1.80 20.63; H115 10.47 3.28 19.79; O120 11.56 3.12 17.02; O134 10.20 5.48 18.28"}, "run_times": ["search for the lowest product with the learned potential PET-MAD and D3(BJ), 2 runs (143 to 158 atoms): 760 to 1,155 s each on 16 vCPUs (AMD EPYC).", "first guesses at the step's saddles with the learned potential PET-MAD and D3(BJ), 2 runs (143 to 158 atoms): 715 to 741 s each on 16 vCPUs (Intel Xeon).", "relaxations with a learned potential, and not DFT, 2 runs (128 to 143 atoms): 38 to 72 s each on one shared H100.", "checks of the proposed structures with the learned potential PET-MAD and D3(BJ), 3 runs (143 to 158 atoms): 142 to 461 s each on 8 vCPUs (AMD EPYC).", "search for the step's paths with the learned potential PET-MAD and D3(BJ) (143 atoms): 7,143 s on 16 vCPUs (AMD EPYC).", "searches for saddles and their ends with a learned potential, and not DFT, 3 runs (143 atoms): 20 to 223 s each on one shared H100.", "single points of a molecule or a capped cluster in HSE06-D3(BJ), ωB97M-V, r²SCAN+rVV10, in a triple-zeta basis, in PySCF, 3 runs (33 atoms): 369 to 383 s each on 16 vCPUs (AMD EPYC).", "single points of a molecule or a capped cluster in HSE06-D3(BJ), ωB97M-V, r²SCAN+rVV10, in a triple-zeta basis, in PySCF, 2 runs (15 to 18 atoms): 62 to 137 s each on 8 vCPUs (AMD EPYC)."]}